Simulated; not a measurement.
{"formula": "Sb2Te3", "space_group": "R-3m", "property": "a dopant's or impurity's charge states, levels and formation energy", "of": {"defect": "As on Sb's site"}, "series": ["Guests on Sb's site in Sb2Te3 (R-3m)", "As on Sb's site in different crystals"], "results": {"r²SCAN+rVV10": {"method": {"name": "r²SCAN+rVV10 supercell at one k-point, searched from several starting structures in PBEsol, corrected for its size, and set against HSE06's band edges, with the energies of the states that are stable or nearly so from a larger supercell of 95 atoms at four k-points", "program": "VASP 6.6.1 for the supercells and the alignment of the band edges, and our DFT code for the host's permittivities, gap in HSE06 and competing phases, with our own scripts for the search, the relaxations and the size correction", "known_error": "As it's run here, against 16 measured levels of s and p elements on a site (12 in Si or Ge), this method was 0.09 eV off on average, or 7% of the gap (34% at worst), where guessing mid-gap is 31% off. That passed our mark. It gave no value for 2 more. For impurities of all sorts it missed our pass mark in Ge, since it lacked over a fifth of the levels and it often mistook the change from one guest to another: 29 levels were 24% of the gap off on average, and mostly too high. The tests of the method as it's run here weren't blind: the calculation, and our rules for which values count, were refined after results on those cases had been seen, though nothing was fitted to them. Formation energies were checked only for 8 interstitial 3d metals in Si, and were 0.43 eV (16%) from measured ones on average, and mostly too low.", "formation_energies": "They are VASP's, all raised by 0.01 eV, which is our DFT code's difference from it on single points at a charge of 0, each with its own elements. That is because VASP's PAW files here are lighter."}, "values": {"host_band_gap_in_HSE06_eV": 0.43, "stable_charges": [0], "transition_levels": [], "formation_energy_with_fermi_level_at_valence_band_top_eV": {"0": 0.13}, "formation_energy_with_fermi_level_in_mid_gap_eV": 0.13, "growth_for_these_energies": {"favours_the_defect": "most", "chemical_potentials_from_elements_at_0_K_eV": {"As": 0.0, "Sb": -0.31}, "in_equilibrium_with": ["solid As₂Te₃ from the Materials Project"]}}, "bader_charges": {"method": "Bader's partition of r²SCAN+rVV10's density in our DFT code, on VASP's structures and spins, in units of e. They are usually much smaller than formal charges.", "by_the_cell's_charge": {"0": {"guest": 0.22, "atom_that_it_replaces": 0.59, "nearest_neighbours": [{"element": "Te", "count": 6, "mean_charge": -0.36, "in_the_perfect_crystal": -0.42}]}}}, "second_code": {"method": "Our DFT code repeated the stable states in r²SCAN+rVV10 as single points on VASP's structures and spins, with its own PAW files and its own energies of the elements. It then searched each for a lower electronic state, with the spin free and the atoms held. The structures, the band edges, any change in a larger supercell and any hydrogen-like estimate are taken from the first calculation, so those aren't checked.", "formation_energy_from_the_elements_in_mid_gap": {"VASP_eV": 0.44, "dft_eV": 0.45, "difference_as_percent": 1.4}, "search_by_charge": {"0": "It found no state more than 0.05 eV lower."}}}, "HSE06": {"method": {"name": "HSE06 supercell at one k-point, with the atoms relaxed from where r²SCAN+rVV10 left them after a search in PBEsol, and corrected for its size, with r²SCAN+rVV10's changes of energy in a larger supercell of 95 atoms at four k-points", "program": "Our DFT code, after the semilocal runs in VASP 6.6.1, with our own scripts for the search, the relaxations and the size correction", "known_error": "As it's run here, against 18 measured levels of s and p elements on a site (13 in Si or Ge), this method was 0.08 eV off on average, or 9% of the gap (36% at worst), and mostly too high, where guessing mid-gap is 32% off. That passed our mark. For impurities of all sorts it missed our pass mark in Ge, since it lacked over a fifth of the levels and it often mistook the change from one guest to another: 30 levels were 24% of the gap off on average, and mostly too high. The tests of the method as it's run here weren't blind: the calculation, and our rules for which values count, were refined after results on those cases had been seen, though nothing was fitted to them."}, "values": {"host_band_gap_eV": 0.47, "stable_charges": [0], "transition_levels": []}}, "DD-RSH-CAM": {"method": {"name": "DD-RSH-CAM supercell at one k-point, with the atoms relaxed from where r²SCAN+rVV10 left them after a search in PBEsol, and corrected for its size, with r²SCAN+rVV10's changes of energy in a larger supercell of 95 atoms at four k-points", "program": "Our DFT code, after the semilocal runs in VASP 6.6.1, with our own scripts for the search, the relaxations and the size correction", "known_error": "As it's run here, against 16 measured levels of s and p elements on a site (13 in Si or Ge), this method was 0.10 eV off on average, or 10% of the gap (42% at worst), and mostly too high, where guessing mid-gap is 31% off. That passed our mark. It gave no value for 2 more. For impurities of all sorts it missed our pass mark in Ge, since it lacked over a fifth of the levels and it often mistook the change from one guest to another: 30 levels were 23% of the gap off on average, and mostly too high. The tests of the method as it's run here weren't blind: the calculation, and our rules for which values count, were refined after results on those cases had been seen, though nothing was fitted to them."}, "values": {"host_band_gap_eV": 0.28, "stable_charges": [0], "transition_levels": []}}}, "agreement": "The functionals r²SCAN+rVV10, HSE06 and DD-RSH-CAM agree that this defect stays neutral, with no donor or acceptor level. These results aren't independent: the hybrids start from r²SCAN+rVV10's structures and spins, or from each other's, and try no other charge, and r²SCAN+rVV10 takes HSE06's band edges.", "formation_energy_from_the_elements_in_mid_gap": {"about": "The guest comes from its element at 0 K, and any atom that it replaces returns to its own, so no compound limits their chemical potentials. The Fermi level is in the middle of HSE06's gap, and each method has its own lowest charge there. The elements have r²SCAN's structures and magnetic orders in each method, but for weak moments and moves worth under 0.05 eV, and any change that r²SCAN found in a larger supercell is added in each. Unless it's noted otherwise, the r²SCAN and rev-vdW-DF2 values are VASP's, shifted by our DFT code's difference from it on single points in r²SCAN. The HSE06 value comes from the same code and supercells as its levels, with no dispersion forces. The rev-vdW-DF2 value comes from single points in VASP on r²SCAN's structures and spins, at each charge within 0.5 eV of the lowest in r²SCAN. HSE06's and rev-vdW-DF2's formation energies haven't been checked against measurements.", "r²SCAN+rVV10": {"program": "VASP, shifted towards our DFT code", "charge": 0, "energy_eV": 0.45}, "HSE06": {"program": "our DFT code", "charge": 0, "energy_eV": 0.47, "by_charge_with_fermi_level_at_valence_band_top_eV": {"0": 0.47}}, "rev-vdW-DF2": {"program": "VASP, shifted towards our DFT code", "charge": 0, "energy_eV": 0.33}, "agreement": {"on_the_sign": "they agree", "spread_eV": 0.14, "spread_as_percent_of_the_mean_size": 34}}, "explaining_quantities": {"about": "These are for the first supercell, and the charges that came out stable, except those whose energy is only an estimate. Each functional relaxes from the last one's structure, and stops once it's predicted to gain under 8 meV more (16 in r²SCAN, after its first step), so distances may be a few hundredths of an Å off its own minimum, or still the last one's. One k-point can split bonds that should be equal, by as much as 6% for a soft centre in a narrow gap, and so a splitting of that size doesn't show a real distortion. A guest's move off its site may be false too. Orbitals are Kohn–Sham ones at the supercell's one k-point, which misses the band edges, and count from that functional's own valence-band top with no correction for the cell's charge, so they aren't transition levels. The nearest atoms needn't all be bonded.", "host_band_edges_on_r²SCAN+rVV10's_structure_with_the_mean_potentials_aligned": {"r²SCAN+rVV10": {"valence_band_top_eV": 0.0, "conduction_band_bottom_eV": 0.26}, "HSE06": {"valence_band_top_eV": -0.16, "conduction_band_bottom_eV": 0.27}}, "host_static_permittivity_in_r²SCAN_principal_values": [32.1, 232.4, 232.4], "r²SCAN+rVV10": {"moments_and_shares": "within VASP's atomic spheres", "nearest_atoms_of_the_replaced_atom_Å": {"Te": [2.98, 3.01, 3.02, 3.16, 3.17, 3.17]}, "by_charge": {"0": {"no_atom_moved_in_this_functional": true, "nearest_atoms_Å": {"Te": [2.79, 2.82, 2.83, 3.08, 3.1, 3.11]}, "guest_off_its_site_Å": 0.03, "largest_move_of_a_host_atom_Å": 0.22, "the_cell's_moment_μB": 0, "highest_filled_orbital": {"eV": -0.33, "percent_on_the_guest": 1}, "lowest_empty_orbital": {"eV": 0.3, "percent_on_the_guest": 5}}}}, "HSE06": {"moments_and_shares": "Hirshfeld's and Voronoi's, in our DFT code", "nearest_atoms_of_the_replaced_atom_Å": {"Te": [2.97, 3.0, 3.0, 3.15, 3.16, 3.16]}, "by_charge": {"0": {"nearest_atoms_Å": {"Te": [2.76, 2.8, 2.81, 3.09, 3.11, 3.13]}, "guest_off_its_site_Å": 0.03, "largest_move_of_a_host_atom_Å": 0.21, "the_cell's_moment_μB": 0, "highest_filled_orbital": {"eV": -0.31, "percent_on_the_guest": 1}, "lowest_empty_orbital": {"eV": 0.56, "percent_on_the_guest": 4}}}}, "DD-RSH-CAM": {"moments_and_shares": "Hirshfeld's and Voronoi's, in our DFT code", "nearest_atoms_of_the_replaced_atom_Å": {"Te": [2.97, 3.0, 3.01, 3.16, 3.17, 3.17]}, "by_charge": {"0": {"nearest_atoms_Å": {"Te": [2.78, 2.82, 2.83, 3.09, 3.11, 3.13]}, "guest_off_its_site_Å": 0.03, "largest_move_of_a_host_atom_Å": 0.21, "the_cell's_moment_μB": 0, "highest_filled_orbital": {"eV": -0.32, "percent_on_the_guest": 1}, "lowest_empty_orbital": {"eV": 0.39, "percent_on_the_guest": 4}}}}}, "structure": {"host": {"relaxed_in": "r²SCAN+rVV10", "relaxed_by": "our DFT code", "cell": {"a": 4.286, "c": 30.922}, "sites": [["Sb", "6c", 0, 0, 0.3973], ["Te", "3a", 0, 0, 0], ["Te", "6c", 0, 0, 0.2145]], "starting_structure": "a measured one from the Crystallography Open Database"}, "defect_in_r²SCAN+rVV10": {"supercell_vectors_Å": [[10.716, -3.712, 0.0], [-4.286, 2.475, -10.307], [0.0, 14.849, 0.0]], "the_16_nearest_atoms_from_the_guest_by_charge_Å": {"0": [["Te", 1.98, -1.12, 1.61], ["Te", -2.02, -1.13, 1.61], ["Te", -0.01, 2.34, 1.59], ["Te", 0.01, -2.39, -1.94], ["Te", 2.09, 1.24, -1.92], ["Te", -2.1, 1.24, -1.93], ["Sb", -2.1, -3.67, -0.02], ["Sb", 2.13, -3.69, -0.01], ["Sb", 4.26, 0.04, 0.0], ["Sb", -4.27, 0.04, 0.0], ["Sb", -2.14, 3.71, 0.0], ["Sb", 2.14, 3.72, 0.0], ["Sb", -2.14, -1.21, -3.93], ["Sb", 2.15, -1.21, -3.94], ["Sb", -0.01, 2.51, -3.93], ["Te", -0.02, -4.9, 1.71]]}}}, "notes": {"on all the methods": ["Charges from +2 to −2 were calculated, in a supercell of 50 atoms whose images lie 11.3 Å apart. There, at one mean-value k-point, away from Γ, VASP relaxed 29 defect structures with PBEsol, and then, with r²SCAN+rVV10, the best at each charge that the defect held. A relaxation stops, often at its first step in the second functional, once it is predicted to gain under 4 meV more in the first or 8 meV in the second (16 after its first step), and that gain is counted. One that runs out of steps may have up to 50 meV left. The size correction (after Kumagai and Oba) uses a static permittivity of 32 to over 200 by axis. Across a direct gap of only 0.29 eV that permittivity may be too large, and so the correction too small. It may also be unconverged. Of the structures in PBEsol, 4 began from random distortions, at a charge of 0. Where PBEsol left other forms near the best there, the lowest few were relaxed in r²SCAN+rVV10 too. That stage found no clearly lower state that is counted.", "An electron that might trap itself beside it wasn't sought.", "Only the nearest neighbours are listed, so longer bonds may be left out.", "Every value leaves out spin–orbit coupling, which in r²SCAN+rVV10 narrows the host's gap by 0.16 eV (59%).", "The host was relaxed with its symmetry kept. On a coarser k-mesh that both codes took, VASP's gap with the supercell's PAW files differs from our DFT code's in HSE06 by −0.080 eV (−18.4%), and in DD-RSH-CAM by −0.078 eV (−27.9%). The conduction-band bottom is set by our DFT code's gap, so depths below it from VASP's cells would change by as much against VASP's own.", "DD-RSH-CAM's share of exact exchange comes from the electronic permittivity in r²SCAN, and wasn't made self-consistent. Fitted to the screening in the random-phase approximation on r²SCAN's bands, its inverse range is 1.18 Å⁻¹.", "Spin–orbit coupling closes the host's gap in r²SCAN, or nearly does, and may invert its bands, so that gap's change may understate how far the edges move.", "The search can still miss a lower structure. In 91 settled defects of a random sample, twelve further random starting structures at each charge that they held lowered the least energy at some Fermi level by over 0.1 eV in 11, in r²SCAN's first supercell. The median of those falls was 0.4 eV (17% of the gap), and the largest 1.9 eV. Counting unstable charges too, 27 of 424 states fell by over 0.1 eV. This record's values include no such further random structures.", "To scale any error here, 0.1 eV is 23% of this crystal's gap in HSE06. The tests and other runs of ours that the methods' notes cite mostly used earlier builds of the programs."], "on r²SCAN+rVV10": ["Aligned by the mean electrostatic potential, HSE06's valence-band top lies 0.16 eV below r²SCAN+rVV10's, and its conduction-band bottom 0.02 eV above r²SCAN+rVV10's, whose gap is 0.26 eV with the supercell's settings. Unless it is said below, a deep level stays put while those edges move, so its depth changes by that edge's shift.", "With r²SCAN+rVV10, VASP also relaxed the states that are stable or nearly so in a larger supercell, of 95 atoms whose images lie 14.9 Å apart, and corrected them likewise. That changed their energies by −0.02 eV at 0. In that cell they and the perfect crystal were last relaxed with four k-points in place of one, which by itself changed their energies by up to 0.02 eV. The results include those changes, while the structures are the first cell's. Any other charge takes the change of the nearest one that was repeated. Counting from the valence-band top, the first cell alone gave no level in the gap.", "The defect is neutral at every Fermi level, with no level in the gap.", "At a charge of 0, it has 6 Te at 2.79 to 3.11 Å, where Sb had 6 Te at 3.00 to 3.17 Å.", "The chemical potentials rest on energies at 0 K in r²SCAN+rVV10, by our DFT code, of the elements, the host and any competing phases, each relaxed within its symmetry and searched for lower magnetic states in small cells. Those phases were picked from lists of known and predicted crystals by earlier calculations and learned potentials' estimates, so one may have been missed. Unmeasured cells that seem to be only the host with a little of the guest weren't counted.", "The formation energy depends only on the difference between the two chemical potentials, and other pairs may give the same."], "on HSE06": ["Our DFT code then relaxed the perfect cell and one of the defect's structures in HSE06, on the same lattice but without dispersion forces. The perfect cell's atoms moved by up to 0.03 Å, which gained 0.04 eV, and the defect's structures were given the same moves beforehand. The valence-band top and the gap of 0.47 eV are HSE06's by our DFT code for the crystal's own cell, whose atoms were relaxed likewise, but on a k-mesh and with its symmetry kept. That widened the gap by 0.04 eV.", "At each structure's end our DFT code searched for a lower electronic state, with the net spin free. The atoms were held in that search, so it can miss a state that is lower only once they have moved. For the states that count it found none more than 0.03 eV lower.", "With r²SCAN+rVV10, VASP also relaxed the states that are stable or nearly so in a larger supercell, of 95 atoms whose images lie 14.9 Å apart, and corrected them likewise. That changed their energies by −0.02 eV at 0. In that cell they and the perfect crystal were last relaxed with four k-points in place of one, which by itself changed their energies by up to 0.02 eV. HSE06 wasn't run in that cell, and its energies at those charges are given the same changes. Any other charge takes the change of the nearest one that was repeated.", "The defect is neutral at every Fermi level, with no level found in the gap. No positive state was found to be stable in the gap. No negative state was found to be stable in the gap.", "Counting from the valence-band top, the study from r²SCAN+rVV10's energies, in HSE06's gap of 0.43 eV on r²SCAN's structure, has no level in the gap.", "At a charge of 0, it has 6 Te at 2.76 to 3.13 Å, where Sb had 6 Te at 2.99 to 3.16 Å.", "The defect's own relaxation in HSE06 gained 0.01 eV at 0."], "on DD-RSH-CAM": ["Our DFT code then relaxed the perfect cell and one of the defect's structures in DD-RSH-CAM, on the same lattice but without dispersion forces. The perfect cell's atoms moved by up to 0.01 Å, which gained 0.00 eV, and the defect's structures were given the same moves beforehand. The valence-band top and the gap of 0.28 eV are DD-RSH-CAM's by our DFT code for the crystal's own cell, whose atoms were relaxed likewise, but on a k-mesh and with its symmetry kept. That hardly changed the gap. DD-RSH-CAM's share of exact exchange falls from 100% at short range to 3% at long range, which is the inverse of the crystal's electronic permittivity, and is half way between at 0.4 Å.", "At each structure's end our DFT code searched for a lower electronic state, with the net spin free. The atoms were held in that search, so it can miss a state that is lower only once they have moved. For the states that count it found none more than 0.03 eV lower.", "With r²SCAN+rVV10, VASP also relaxed the states that are stable or nearly so in a larger supercell, of 95 atoms whose images lie 14.9 Å apart, and corrected them likewise. That changed their energies by −0.02 eV at 0. In that cell they and the perfect crystal were last relaxed with four k-points in place of one, which by itself changed their energies by up to 0.02 eV. DD-RSH-CAM wasn't run in that cell, and its energies at those charges are given the same changes. Any other charge takes the change of the nearest one that was repeated.", "The defect is neutral at every Fermi level, with no level found in the gap. No positive state was found to be stable in the gap. No negative state was found to be stable in the gap.", "Counting from the valence-band top, the study from r²SCAN+rVV10's energies, in HSE06's gap of 0.4 eV, has no level in the gap.", "At a charge of 0, it has 6 Te at 2.78 to 3.13 Å, where Sb had 6 Te at 2.99 to 3.17 Å.", "The defect's own relaxation in DD-RSH-CAM gained 0.01 eV at 0."]}, "run_times": ["HSE06 single point, with a search for lower states, in our DFT code (50 atoms): 193 s on 8 vCPUs (AMD EPYC).", "HSE06 relaxation, with a search for lower states, in our DFT code, 2 runs (50 atoms): 161 to 397 s each on 8 vCPUs (AMD EPYC).", "HSE06 band edges of the host in our DFT code (5 atoms): 8 s on 16 vCPUs (AMD EPYC).", "HSE06 relaxation of the host's own cell in our DFT code (5 atoms): 22 s on 8 vCPUs (Intel Xeon).", "HSE06 band edges of the host in our DFT code (5 atoms): 18 s on 8 vCPUs (Intel Xeon).", "DD-RSH-CAM single point, with a search for lower states, in our DFT code (50 atoms): 222 s on 8 vCPUs (AMD EPYC).", "DD-RSH-CAM relaxation, with a search for lower states, in our DFT code, 2 runs (50 atoms): 157 to 453 s each on 8 vCPUs (AMD EPYC).", "DD-RSH-CAM band edges of the host in our DFT code (5 atoms): 7 s on 16 vCPUs (AMD EPYC).", "DD-RSH-CAM relaxation of the host's own cell in our DFT code (5 atoms): 43 s on 8 vCPUs (Intel Xeon).", "DD-RSH-CAM band edges of the host in our DFT code (5 atoms): 16 s on 8 vCPUs (AMD EPYC).", "HSE06 single point of a reference in our DFT code, 2 runs (2 atoms): 18 to 28 s each on 8 vCPUs (AMD EPYC).", "r²SCAN+rVV10 single point, with a search for lower states, in our DFT code, 2 runs (50 atoms): 66 to 142 s each on 8 vCPUs (AMD EPYC, Intel Xeon).", "r²SCAN+rVV10 single point of a reference in our DFT code, 2 runs (2 atoms): 8 to 18 s each on 8 vCPUs (Intel Xeon)."]}